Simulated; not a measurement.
{"formula": "GdMn3V4O12", "space_group": "R-3", "property": "band gap", "method": {"name": "HSE06, without phonons or spin–orbit coupling", "program": "dft", "known_error": "In our tests on 44 magnetic insulators of 3d metals, HSE06 missed the measured gap, mostly an edge of absorption, by 0.7 eV on average, and was usually too wide."}, "notes": ["HSE06 can hold up moments and open a false gap in a compound that is really a metal, as many with one d electron or a mixed valence are.", "HSE06 with spin–orbit coupling isn't set up here for magnets.", "Coordinates of k are in the reciprocal axes of the conventional cell.", "The remaining notes are on the crystal's structure and ground state.", "The crystal's structure is within 0.1 Å of space group Im-3.", "r²SCAN+U can choose the wrong magnetic order, or give one to a crystal that really has none.", "With a U, an order of the d orbitals can distort a crystal far more than it really does."], "structure": {"cell": {"a": 10.535, "c": 6.441}, "sites": [["Gd", "3a", 0, 0, 0], ["Mn", "9e", 0.5, 0, 0], ["V", "3b", 0, 0, 0.5], ["V", "9d", 0.5, 0, 0.5], ["O", "18f", 0.0158, 0.1588, 0.6824], ["O", "18f", 0.0442, 0.2627, 0.0828]], "relaxed_in": "r²SCAN+U (U = 1.7 eV on Mn and 1 eV on V)", "starting_structure": "a calculated one from the Open Quantum Materials Database"}, "values": {"band_gap_eV": 1.56, "gap_type": "direct", "valence_top_at": "zone-boundary point k = (0, 1, 0.5)", "conduction_bottom_at": "zone-boundary point k = (0, 1, 0.5)", "least_direct_gap_eV": 1.56, "band_gap_with_spin_orbit_eV": null, "sizes_of_the_largest_moments_within_atomic_spheres_μB": {"Gd": 6.98, "Mn": 3.57, "V": 1.48}}, "ground_state": {"method": "r²SCAN+U", "program": "dft", "energy_above_hull_meV_per_atom": 40, "band_gap_eV": 0.45, "magnetic_order": "ferromagnetic"}, "notes_on_the_results": {"notes": ["Both edges belong to the majority spin.", "The remaining notes are on the crystal's structure and ground state.", "The crystal's relaxation began in space group Im-3 with 20 atoms in the primitive cell, and didn't keep that symmetry."]}, "run_times": {"this_property": ["HSE06 single point with band energies (20 atoms, 32 k-points, bands at 3 k-points, spin-polarised): 65 s on 16 vCPUs (AMD EPYC)."]}}